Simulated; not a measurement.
{"material": "amorphous Hf₈₄Zr₁₆ oxide", "family": "amorphous high-κ oxides", "design": {"base": "Hf", "second": "Zr", "second_percent": 16, "third": null, "third_percent": 0, "fourth": null, "fourth_percent": 0, "nitrogen": 0}, "nominal_atomic_percent": {"Hf": 28.0, "O": 66.67, "Zr": 5.33}, "method": "One cell of this glass, which learned potentials quenched from the melt and DFT then relaxed. One cell's values scatter about the glass's. Springs kept the hot anions from pairing. So fast a quench leaves more disorder than a real glass has, and the composition may really crystallise or unmix. VASP then calculated the cells in r²SCAN+rVV10 at one k-point, without spin. A learned potential proposes how the ions follow a strain or a field, and directions in which it slides are pinned. That can leave one cell's modulus a fifth too high. The moduli are Voigt's averages, an upper bound. Neighbours are counted within 1.32 times the cation's usual distance to its three nearest anions, and their means are over the cations. The mean bond length averages each kind of bond's median. The formation energy is from the elements' crystals and molecules, with no correction. The electrons' responses are plain r²SCAN's. The spectrum is of independent electrons on a finer mesh, with the empty bands raised by HSE06's shift. Tauc's line is fitted where α is 30,000 to 200,000 per cm, and no gap is given where it ends well below the cells' lowest transitions. The index is at 633 nm, from ε∞ in a finite field, with that spectrum's dispersion.", "check_against_measurements": {"summary": "Against measurements on dense films and bulk glasses of oxides and oxynitrides, this method's mean error, and its root-mean-square error in a change, were: density 1% low and 5% (45 cases); Young's modulus 18% low and 21% (29 cases); index 1% high and 3% (34 cases); dielectric constant κ 3% low and 37% (76 cases); Tauc gap 13% low and 23% (31 cases, and 1 with no value). Over amorphous materials of all sorts, they were 1% high and 2% for 50 bond lengths, and 1% high and 13% for 53 coordination numbers. No formation energy or thermal conductivity was compared.", "properties": {"density": {"bar": "met", "least_change_taken_as_resolved": "12%"}, "Young's modulus": {"bar": "missed, with an error in a change of 21% (23% among films), against a bar of 11% and 64% for predicting no change", "least_change_taken_as_resolved": "26%"}, "refractive index": {"bar": "missed, with an error in a change of 4.1% among films, against a bar of 3.5% and 19% for predicting no change", "least_change_taken_as_resolved": "7%"}, "dielectric constant κ": {"bar": "missed, with an error in a change of 37% (45% among films), against a bar of 15% and 90% for predicting no change", "least_change_taken_as_resolved": "57%"}, "Tauc gap": {"bar": "missed, with an error in a change of 23%, against a bar of 9% and 39% for predicting no change", "least_change_taken_as_resolved": "26%"}, "mean bond length": {"bar": "missed, with an error in a change of 2.7% among films, against a bar of 2% and 22% for predicting no change", "least_change_taken_as_resolved": "4%"}, "mean coordination number": {"bar": "missed, with an error in a change of 13% (15% among films), against a bar of 10% and 69% for predicting no change", "least_change_taken_as_resolved": "17%"}}}, "atoms_in_the_cell": {"Hf": 28, "O": 66, "Zr": 5}, "density_g_per_cm3": 8.708, "youngs_modulus_gpa": 145.708, "mean_coordination": 6.606, "mean_bond_length_angstrom": 2.116, "formation_energy_ev_per_atom": -3.703, "static_dielectric_constant": 18.047, "refractive_index": 2.095, "tauc_gap_ev": 5.239, "bulk_modulus_gpa": 114.544, "shear_modulus_gpa": 56.564, "electronic_dielectric_constant": 4.255, "hse06_gap_between_levels_at_gamma_ev": 5.067, "failures": [], "structure_from_the_learned_potential": {"cubic_cell_side_angstrom": 10.885, "positions_angstrom": {"Hf": [[9.91, 5.217, 2.681], [2.002, 9.723, 8.146], [7.043, 10.069, 5.891], [8.694, 5.415, 5.819], [4.343, 3.862, 3.9], [6.875, 4.062, 2.018], [5.254, 4.341, 9.455], [1.445, 0.851, 5.736], [9.793, 10.724, 8.645], [4.888, 9.212, 2.587], [2.473, 10.194, 0.421], [10.109, 8.866, 5.978], [4.779, 1.699, 1.17], [8.191, 9.817, 0.448], [5.559, 7.001, 7.583], [10.808, 7.851, 0.309], [1.311, 5.073, 4.596], [6.645, 7.198, 4.329], [10.141, 3.209, 7.47], [2.365, 7.067, 2.271], [1.548, 2.282, 2.01], [0.022, 10.248, 2.782], [6.509, 2.305, 6.623], [0.296, 6.324, 7.782], [8.515, 5.736, 10.09], [3.141, 8.155, 5.619], [7.595, 1.975, 10.131], [6.008, 7.323, 0.377]], "O": [[5.789, 2.493, 2.786], [0.67, 3.884, 2.844], [0.319, 10.667, 7.075], [5.693, 0.904, 10.378], [3.962, 10.81, 1.863], [9.563, 0.696, 3.377], [8.346, 6.107, 3.822], [6.483, 2.96, 8.524], [2.959, 1.454, 0.308], [7.848, 7.801, 10.583], [8.646, 3.502, 2.711], [7.737, 10.642, 9.394], [6.976, 6.263, 6.227], [4.884, 7.219, 5.556], [3.066, 5.502, 3.333], [5.847, 7.41, 2.488], [3.493, 3.313, 9.189], [10.093, 4.44, 4.674], [0.75, 2.86, 0.301], [5.145, 3.053, 5.568], [1.43, 1.099, 3.764], [6.689, 5.862, 9.017], [3.582, 10.368, 9.392], [10.014, 6.869, 6.113], [8.454, 3.777, 10.473], [10.258, 6.769, 9.496], [4.459, 5.226, 7.737], [1.708, 8.675, 9.984], [8.214, 0.918, 0.792], [5.894, 0.462, 7.258], [7.091, 5.654, 0.838], [0.429, 9.512, 4.592], [9.349, 5.058, 7.864], [2.068, 5.838, 8.6], [9.95, 9.46, 10.163], [6.271, 8.894, 7.356], [0.968, 0.365, 1.328], [5.929, 5.037, 3.516], [2.719, 10.119, 6.212], [0.537, 8.338, 7.56], [1.842, 6.73, 5.676], [0.563, 6.507, 3.179], [5.92, 3.26, 0.305], [1.03, 0.259, 9.408], [5.157, 8.077, 9.498], [9.578, 9.061, 1.765], [6.259, 9.417, 0.97], [8.242, 3.398, 6.163], [5.87, 9.409, 4.328], [3.742, 8.247, 0.955], [0.756, 4.616, 6.579], [3.42, 2.926, 2.316], [1.271, 8.831, 1.684], [0.762, 3.548, 8.668], [8.804, 10.008, 7.025], [3.378, 8.042, 7.743], [1.677, 6.54, 0.459], [2.793, 3.882, 5.286], [3.254, 8.455, 3.593], [10.552, 2.023, 5.837], [2.243, 1.988, 7.16], [8.182, 8.571, 5.017], [7.563, 1.1, 5.262], [9.734, 6.18, 0.956], [9.257, 1.793, 8.666], [4.492, 5.83, 10.698]], "Zr": [[5.605, 10.206, 8.999], [1.764, 2.156, 9.697], [2.65, 4.063, 7.399], [9.099, 2.253, 4.388], [3.088, 7.079, 9.841]]}}, "structure_relaxed_by_dft": {"cubic_cell_side_angstrom": 10.747, "positions_angstrom": {"Hf": [[9.723, 5.106, 2.485], [2.107, 9.794, 7.954], [7.228, 9.946, 5.668], [8.572, 5.627, 5.626], [4.075, 3.703, 3.92], [6.751, 4.181, 2.264], [5.273, 4.351, 9.405], [1.407, 1.24, 5.729], [9.743, 10.577, 8.485], [4.886, 9.084, 2.489], [2.472, 10.067, 0.42], [10.073, 8.766, 5.693], [4.667, 1.773, 1.157], [8.158, 9.716, 0.474], [5.463, 7.037, 7.405], [10.74, 7.777, 0.242], [1.134, 4.951, 4.565], [6.331, 7.009, 4.284], [9.718, 3.409, 7.742], [2.342, 6.923, 2.243], [1.319, 2.212, 1.961], [0.008, 9.916, 2.928], [6.346, 2.411, 6.476], [0.459, 6.323, 7.522], [8.565, 5.795, 9.759], [2.812, 8.146, 5.52], [7.529, 1.926, 10.019], [6.092, 7.167, 0.305]], "O": [[5.575, 2.561, 2.88], [0.549, 3.875, 2.731], [0.362, 10.618, 6.88], [5.638, 0.95, 10.267], [3.987, 10.742, 1.885], [9.243, 10.154, 4.386], [8.006, 5.788, 3.535], [6.363, 2.91, 8.398], [2.842, 1.444, 0.304], [7.93, 7.73, 10.413], [8.494, 3.299, 2.692], [7.632, 10.512, 9.321], [6.673, 5.958, 6.117], [4.706, 7.349, 5.484], [2.904, 5.308, 3.382], [5.697, 7.188, 2.347], [3.458, 3.404, 9.167], [9.861, 4.37, 4.585], [0.499, 2.67, 0.304], [4.666, 3.213, 5.849], [0.353, 1.268, 3.776], [6.62, 5.911, 8.989], [3.605, 10.337, 9.27], [10.275, 6.727, 5.669], [8.587, 3.772, 9.668], [10.267, 6.923, 9.196], [4.43, 5.279, 7.758], [1.718, 8.626, 9.788], [8.243, 0.954, 0.848], [5.982, 0.5, 7.03], [7.243, 5.483, 0.808], [0.928, 8.983, 4.442], [9.176, 5.402, 7.636], [2.116, 5.803, 8.493], [9.905, 9.454, 10.106], [6.307, 8.85, 7.179], [0.985, 0.244, 1.523], [5.592, 5.012, 3.698], [2.732, 10.286, 6.027], [0.915, 8.274, 7.09], [2.168, 6.264, 5.784], [0.5, 6.396, 3.102], [6.019, 3.263, 0.404], [1.019, 0.299, 9.272], [5.161, 8.031, 9.367], [9.455, 8.86, 1.799], [6.25, 9.246, 0.936], [8.093, 3.506, 6.085], [6.064, 9.242, 4.125], [3.663, 8.264, 0.883], [0.709, 4.493, 6.567], [3.21, 2.826, 2.293], [1.258, 8.652, 1.694], [0.627, 3.679, 8.731], [8.785, 9.629, 7.018], [3.434, 8.117, 7.589], [1.739, 6.446, 0.405], [2.247, 3.192, 4.972], [3.312, 8.255, 3.52], [10.34, 2.15, 6.143], [2.213, 2.02, 7.366], [8.065, 7.902, 5.175], [7.479, 1.247, 5.094], [9.789, 6.014, 0.736], [9.024, 1.653, 8.508], [4.493, 5.791, 10.678]], "Zr": [[5.612, 10.123, 8.781], [1.715, 2.218, 9.533], [2.72, 4.107, 7.301], [9.166, 2.272, 4.505], [3.136, 7.071, 9.7]]}}, "run_times": ["melt and quench on the learned potential PET-MAD-S 1.6 (with VASP's single points, to correct its pressure), 6 runs (99 to 102 atoms): 6,706 to 7,341 s each on 4 vCPUs (AMD EPYC).", "r²SCAN+rVV10 relaxation in VASP, 6 runs (99 to 102 atoms): 318 to 1,533 s each on 16 vCPUs (AMD EPYC).", "r²SCAN response to a field in VASP, 4 runs (99 to 102 atoms): 930 to 1,986 s each on 16 vCPUs (AMD EPYC, Intel Xeon).", "r²SCAN+rVV10 force constants in VASP, 4 runs (99 to 102 atoms): 448 to 720 s each on 16 vCPUs (AMD EPYC).", "r²SCAN+rVV10 elastic constants in VASP, 6 runs (99 to 102 atoms): 886 to 2,136 s each on 16 vCPUs (AMD EPYC, Intel Xeon).", "HSE06 levels in VASP, 4 runs (99 to 102 atoms): 185 to 259 s each on 16 vCPUs (AMD EPYC).", "r²SCAN optical spectrum in VASP, 4 runs (99 to 102 atoms): 508 to 580 s each on 16 vCPUs (AMD EPYC, Intel Xeon)."]}